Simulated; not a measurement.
{"formula": "As2Se3", "space_group": "P-3m1", "property": "surface energy and band edges", "of": {"face": "(0 1 -1 3)", "termination": "Se, with As at 0.29 Å beneath it as cut"}, "method": {"name": "r²SCAN+rVV10 on a slab", "program": "dft"}, "notes": ["The cut breaks 7.8 As–Se (2.62 to 2.79 Å) bonds per nm², for the two new faces together.", "The slab is bare and stoichiometric. A learned potential (PET-OMat) chose its cut and starting positions, from which r²SCAN+rVV10 relaxed it, with its middle held."], "caution": "Some of these results are doubtful; see the notes after them.", "values": {"surface_energy_J_per_m2": null, "ionisation_energy_eV": null, "electron_affinity_eV": null}, "structure": {"cell": {"a": 3.764, "c": 9.514}, "sites": [["As", "2d", "1/3", "2/3", 0.1845], ["Se", "1a", 0, 0, 0], ["Se", "2d", "1/3", "2/3", 0.6623]], "relaxed_in": "r²SCAN+rVV10", "starting_structure": "a calculated one from the Alexandria database", "slab": {"atoms": 45, "thickness_A": 20.5, "surface_cell": {"a": 3.76, "b": 13.77, "gamma": 97.9}}}, "ground_state": {"method": "r²SCAN+rVV10", "program": "dft", "energy_above_hull_meV_per_atom": 39, "magnetic_order": "none"}, "notes_on_the_results": {"notes": ["More than 3.5 Å below the face, neighbouring atoms move 0.6 Å against each other as the slab relaxes, so it may no longer be a piece of this crystal. So its figures are unreliable, and none is given as a value.", "The remaining notes are on the crystal's structure and ground state.", "The crystal lies 39 meV per atom above another structure of this formula, a measured one (COD 9011471) in space group P2_1/c.", "At its size, the gap in r²SCAN+rVV10 is typically 20 to 40% too narrow, by our tests, and can be under half the real one."], "on_the_method": {"known_error": "None applies, since it gives no value."}}, "run_times": {"this_property": ["The learned potential PET-OMat, first guess at the structure, which DFT may not use (5 atoms): 10 s on 4 vCPUs (AMD EPYC).", "The learned potential PET-OMat, screening and relaxations of candidate slabs, 3 runs (at most 128 atoms): from 34 s (1 face) to 81 s (14 faces) on 16 vCPUs, summing to 3.1 min.", "r²SCAN+rVV10 relaxation in a fixed cell (10 atoms, 36 k-points, cell with vacuum, 4 steps): 18 s on 4 vCPUs (Intel Xeon).", "r²SCAN+rVV10 relaxation in a fixed cell, 5 runs (cell with vacuum): from 7 s (15 atoms, 36 k-points, 2 steps) to 2.2 min (35 atoms, 18 k-points, 9 steps) on 16 vCPUs (Intel Xeon), summing to 5.1 min.", "r²SCAN+rVV10 single point, 7 runs: from 4 s (10 atoms, 25 k-points, cell with vacuum) to 30 s (25 atoms, 10 k-points, cell with vacuum) on 4 vCPUs (Intel Xeon), summing to 90 s.", "r²SCAN+rVV10 single point, 4 runs (24 k-points, cell with vacuum): from 28 s (25 atoms) to 51 s (45 atoms) on 16 vCPUs (Intel Xeon), summing to 2.4 min.", "r²SCAN+rVV10 single point with band energies, 3 runs (cell with vacuum): from 12 s (15 atoms, 64 k-points, bands at 16 k-points) to 1.8 min (45 atoms, 24 k-points, bands at 26 k-points) on 16 vCPUs (Intel Xeon), summing to 3.2 min.", "r²SCAN+rVV10 single point with band energies, 2 runs (5 atoms, bands at 1 k-point): 7 s (144 k-points) and 8 s (192 k-points) on 4 vCPUs (Intel Xeon).", "HSE06 single point with band energies (5 atoms, 144 k-points, bands at 5 k-points): 17 s on 16 vCPUs (AMD EPYC).", "HSE06 single point, 2 runs (cell with vacuum): 19 s (10 atoms, 25 k-points) and 2.3 min (25 atoms, 10 k-points) on 16 vCPUs (Intel Xeon).", "Together these used 4.6 vCPU-hours.", "These runs were for 3 cuts of its faces together."]}}